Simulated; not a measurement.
{"material": "amorphous SiO₂/largely crystalline HfO₂ with an oxide layer of 50% Be and 50% La, at 3.6×10¹⁴ cations/cm²", "family": "thinner and thicker dipole layers between amorphous silica and largely crystalline hafnia", "design": {"dopant": "La", "codopant": "Be", "share": 50, "cations": 4}, "added_cations_1e14_per_cm2": {"Be": 1.81, "La": 1.81}, "method": "Learned potentials made this structure. NEP89 quenched the two films, and PET-MAD relaxed them, and then, with every mass set to 25 u, melted the middle of the stack at 5000 K, held it at 3200 K for 4.5 ps, cooled it to 1400 K in 9 ps and then to 100 K, and relaxed it. r²SCAN at 500 eV (PAW, Γ point, dipole correction) then relaxed it for up to 12 steps, towards 0.12 eV/Å. Atoms tagged 0 stayed where the potentials put them, and those tagged 2 moved as one body. The undoped stacks' and crystalline oxides' values were calculated beforehand in the DFT code, with the same PAW files. A threshold shift is the vacuum step of a blank, which is the same stack with a layer of HfO₂, less this stack's. The blank's layer has as many cations as this one. What HSE06 adds to the blank is taken from a blank with eight. No cell was tested for whether bonds still join the silica to the hafnia.", "check_against_measurements": "At this dose the method failed its check. With La, Al and Y, mean shifts from the blank were 0.165 V off, where predicting no shift gives 0.166, though the three came out in the measured order. From the stack with no layer, which wasn't the check's zero, they were 0.05 V off. The measured values were interpolated or scaled from other doses, and the other elements and quantities are unchecked at this one. No measured shift was compared for Be. Measured with La alone, in other stacks: −55 mV for each 10¹⁴/cm² (Suarez-Segovia et al., IEEE Electron Device Letters), and −0.35 V from a cap of unknown dose (Sato et al., VLSI Symposium 2008).", "limits": "There is no silicon channel, gate metal or fixed charge, and the layer was put at the interface by hand. The potentials have no explicit long-range electrostatics. PET-MAD's energies favour large dipoles more than r²SCAN's do, so it probably exaggerates differences between layers. The slab's free faces can set its gap. The melt's height is fixed by an assumed volume for each oxide, which the added thickness mostly repeats.", "note": "This is one small glass. Its step scatters from glass to glass by 0.6 to 1.2 V, depending on the layer, so only the mean of many is a prediction. A state's shares are as the DFT code divides it among the atoms, and another division would give other shares.", "zero_of_the_shifts": "The blank only adds HfO₂ to HfO₂, which should shift nothing, yet its vacuum step lies 0.21 ± 0.05 V from that of the stack with no layer, for an unknown cause. So the zero of these shifts is unsure by about that much, and those from the blank were mostly more negative than the measured ones.", "threshold_shift_of_all_cells_V": {"mean": -0.301, "standard_error": 0.077, "cells": 127, "mean_from_the_stack_with_no_layer": -0.089}, "r2SCAN": {"vacuum_step_hafnia_less_silica_eV": -1.369, "slab_gap_eV": 4.249, "highest_filled_state_shares": {"Si": 0.01, "O": 0.94, "Hf": 0.03, "Be": 0.0, "La": 0.03}, "lowest_empty_state_shares": {"Si": 0.01, "O": 0.43, "Hf": 0.55, "Be": 0.0, "La": 0.01}, "threshold_shift_V": -0.217, "largest_force_left_eV_per_angstrom": 0.118, "dopants": {"Be": {"effective_coordination_number": 2.98, "oxygen_bond_angstrom": 1.558, "share_of_its_oxygens_on_Si": 0.0, "share_of_its_oxygens_on_Hf": 1.0}, "La": {"effective_coordination_number": 4.71, "oxygen_bond_angstrom": 2.406, "share_of_its_oxygens_on_Si": 0.3, "share_of_its_oxygens_on_Hf": 0.8}}, "Si_O_Si_bridges": 42, "oxygens_on_one_Si": 12, "O_O_bonds": 0}, "structure_from_the_learned_potentials": {"cell_angstrom": [10.5, 10.5, 27.0], "elements": "Si Si Si Si O Si O O O O O O O O Si O Si O O O O Si Si O Si O Si Si O Si O Si O O Si O O Si Si O Si O O O Si O Si O O O O O O O O Si O O O Si O O O O O O Si O O O Si O O O O Hf Hf Hf O O Hf O Hf O Hf O O Hf O O Hf Hf O O Hf Hf O O Hf Hf O O O O Hf O O Hf O Hf O O Hf O O O O O O O Hf O O O O Hf Hf O O O O O Hf Hf O O O O O O O O Hf Hf O O O Be La O La Be O", "tags": "101101010100101010011001100100000010100100011100110111110010110101011110122222222111122111122121111111221112212121212212111211212211122212122222111111111", "positions_angstrom": [[4.137, 4.408, 17.156], [0.029, 0.477, 5.996], [4.212, 1.207, 10.757], [1.386, 0.999, 9.624], [0.359, 4.674, 5.357], [9.311, 2.434, 10.717], [9.82, 3.483, 7.379], [8.616, 1.149, 11.49], [0.684, 6.24, 7.567], [2.604, 2.046, 15.779], [0.181, 1.954, 5.345], [3.672, 9.9, 7.649], [9.954, 7.362, 10.079], [10.15, 7.222, 5.368], [4.453, 3.914, 9.284], [7.643, 7.976, 5.446], [10.3, 6.167, 8.984], [6.54, 6.491, 7.244], [8.519, 3.264, 5.076], [4.83, 0.091, 9.766], [0.165, 6.942, 12.793], [5.299, 6.483, 8.256], [2.772, 0.63, 7.047], [4.551, 0.866, 12.319], [8.25, 10.067, 11.076], [7.267, 3.893, 7.299], [9.726, 9.904, 8.517], [2.021, 5.051, 10.8], [4.418, 3.445, 7.748], [9.18, 8.419, 5.873], [9.658, 9.838, 5.197], [4.358, 3.107, 6.177], [4.987, 6.878, 5.165], [2.139, 1.494, 8.275], [0.491, 3.44, 12.85], [1.559, 10.446, 6.205], [4.701, 8.11, 12.136], [0.732, 6.16, 5.937], [6.57, 6.749, 5.656], [5.23, 8.012, 8.833], [3.713, 6.039, 5.828], [9.44, 8.628, 7.492], [3.912, 6.239, 7.432], [4.803, 2.655, 10.273], [4.212, 9.257, 9.066], [2.676, 6.416, 11.367], [8.556, 4.02, 8.254], [9.779, 0.637, 7.441], [5.564, 5.021, 16.518], [8.366, 6.541, 12.354], [2.232, 6.563, 5.435], [0.221, 2.014, 10.069], [5.408, 5.258, 9.34], [9.296, 9.076, 11.845], [8.382, 3.119, 9.592], [9.542, 7.461, 11.691], [7.074, 5.351, 5.006], [8.817, 5.601, 8.576], [9.593, 3.465, 11.933], [9.993, 3.36, 5.768], [0.63, 5.186, 9.976], [2.556, 1.063, 10.757], [3.708, 4.437, 5.48], [0.639, 10.057, 9.345], [3.584, 1.677, 6.088], [1.764, 3.988, 12.007], [7.146, 3.866, 5.674], [2.988, 4.361, 9.729], [3.074, 8.669, 10.071], [8.477, 10.05, 9.477], [3.215, 7.965, 11.558], [5.812, 2.971, 5.444], [5.71, 0.551, 16.254], [0.692, 6.732, 21.942], [7.695, 6.732, 21.934], [4.195, 0.113, 20.464], [5.944, 2.778, 21.564], [7.694, 0.115, 20.466], [5.944, 4.248, 20.172], [9.447, 6.777, 19.979], [9.444, 2.777, 21.571], [0.803, 8.004, 17.7], [1.364, 7.805, 14.249], [2.712, 4.866, 16.59], [9.194, 5.755, 14.062], [5.946, 6.776, 19.979], [9.445, 4.248, 20.18], [5.609, 9.749, 12.978], [7.594, 0.193, 18.327], [0.7, 5.583, 18.217], [0.284, 9.727, 16.764], [7.695, 5.363, 20.461], [7.69, 3.925, 21.992], [7.539, 2.766, 17.599], [0.695, 5.365, 20.467], [7.618, 4.424, 16.402], [4.296, 9.603, 14.575], [2.682, 7.459, 15.674], [9.593, 2.094, 17.906], [2.507, 1.501, 17.642], [6.771, 9.661, 11.356], [8.986, 8.716, 17.17], [2.441, 1.528, 19.982], [2.443, 9.501, 20.18], [5.986, 1.49, 17.881], [0.614, 0.472, 18.331], [0.972, 2.888, 17.966], [0.692, 0.115, 20.467], [5.946, 1.525, 19.981], [5.858, 6.799, 17.901], [2.441, 6.779, 19.983], [4.092, 7.901, 17.85], [4.194, 5.364, 20.463], [4.194, 5.498, 18.412], [4.196, 6.73, 21.937], [0.163, 4.432, 14.053], [9.444, 9.5, 20.175], [4.195, 3.923, 21.99], [4.224, 0.334, 18.329], [5.945, 9.497, 20.175], [4.41, 9.518, 16.556], [7.228, 10.466, 13.898], [7.696, 5.824, 18.237], [0.694, 1.483, 21.942], [9.602, 4.077, 16.947], [9.583, 6.774, 17.371], [2.444, 2.777, 21.567], [0.606, 9.546, 14.763], [7.693, 9.174, 21.992], [0.691, 9.175, 21.993], [6.366, 8.534, 17.101], [0.582, 1.905, 13.337], [2.416, 6.772, 17.545], [2.443, 8.028, 21.568], [4.195, 9.172, 21.991], [0.695, 3.925, 21.994], [4.334, 2.895, 17.675], [7.695, 1.482, 21.941], [2.403, 10.146, 16.647], [4.194, 1.481, 21.936], [2.444, 4.25, 20.178], [9.444, 1.528, 19.985], [5.945, 8.026, 21.564], [9.443, 8.026, 21.565], [9.613, 0.971, 16.281], [8.148, 6.275, 15.806], [2.244, 8.698, 12.651], [7.627, 9.39, 17.451], [2.475, 0.683, 14.057], [10.472, 6.762, 15.46], [8.676, 1.516, 14.12], [0.616, 4.26, 17.403], [7.994, 3.95, 14.541]]}, "structure_after_r2SCAN": {"cell_angstrom": [10.5, 10.5, 27.0], "elements": "Si Si Si Si O Si O O O O O O O O Si O Si O O O O Si Si O Si O Si Si O Si O Si O O Si O O Si Si O Si O O O Si O Si O O O O O O O O Si O O O Si O O O O O O Si O O O Si O O O O Hf Hf Hf O O Hf O Hf O Hf O O Hf O O Hf Hf O O Hf Hf O O Hf Hf O O O O Hf O O Hf O Hf O O Hf O O O O O O O Hf O O O O Hf Hf O O O O O Hf Hf O O O O O O O O Hf Hf O O O Be La O La Be O", "tags": "101101010100101010011001100100000010100100011100110111110010110101011110122222222111122111122121111111221112212121212212111211212211122212122222111111111", "positions_angstrom": [[3.9, 4.84, 16.942], [0.029, 0.477, 5.996], [4.191, 1.252, 10.723], [1.365, 1.029, 9.62], [0.359, 4.674, 5.357], [9.299, 2.493, 10.68], [9.82, 3.483, 7.379], [8.577, 1.232, 11.45], [0.684, 6.24, 7.567], [2.477, 2.434, 15.539], [0.181, 1.954, 5.345], [3.672, 9.9, 7.649], [9.928, 7.456, 9.975], [10.15, 7.222, 5.368], [4.432, 3.947, 9.271], [7.643, 7.976, 5.446], [10.288, 6.203, 8.958], [6.54, 6.491, 7.244], [8.519, 3.264, 5.076], [4.794, 0.115, 9.754], [0.086, 7.067, 12.682], [5.299, 6.483, 8.256], [2.772, 0.63, 7.047], [4.547, 0.972, 12.283], [8.199, 10.158, 11.023], [7.267, 3.893, 7.299], [9.726, 9.904, 8.517], [2.01, 5.121, 10.801], [4.418, 3.445, 7.748], [9.18, 8.419, 5.873], [9.658, 9.838, 5.197], [4.358, 3.107, 6.177], [4.987, 6.878, 5.165], [2.139, 1.494, 8.275], [0.374, 3.604, 12.819], [1.559, 10.446, 6.205], [4.654, 8.194, 12.138], [0.732, 6.16, 5.937], [6.57, 6.749, 5.656], [5.23, 8.017, 8.832], [3.713, 6.039, 5.828], [9.44, 8.628, 7.492], [3.912, 6.239, 7.432], [4.786, 2.692, 10.254], [4.211, 9.262, 9.057], [2.668, 6.476, 11.378], [8.556, 4.02, 8.254], [9.779, 0.637, 7.441], [5.318, 5.454, 16.3], [8.271, 6.687, 12.184], [2.232, 6.563, 5.435], [0.212, 2.067, 10.052], [5.411, 5.265, 9.34], [9.266, 9.18, 11.759], [8.331, 3.11, 9.561], [9.488, 7.573, 11.566], [7.074, 5.351, 5.006], [8.817, 5.601, 8.576], [9.523, 3.605, 11.835], [9.993, 3.36, 5.768], [0.616, 5.269, 9.99], [2.53, 1.116, 10.766], [3.708, 4.437, 5.48], [0.622, 10.084, 9.366], [3.584, 1.677, 6.088], [1.705, 4.083, 12.025], [7.146, 3.866, 5.674], [2.974, 4.409, 9.74], [3.05, 8.687, 10.033], [8.445, 10.114, 9.429], [3.177, 8.035, 11.541], [5.812, 2.971, 5.444], [5.475, 0.992, 16.051], [0.459, 7.193, 21.735], [7.462, 7.193, 21.728], [3.962, 0.574, 20.257], [5.711, 3.239, 21.358], [7.461, 0.576, 20.259], [5.711, 4.709, 19.965], [9.214, 7.238, 19.772], [9.21, 3.238, 21.364], [0.57, 8.417, 17.513], [1.177, 8.086, 14.139], [2.451, 5.277, 16.428], [9.048, 5.971, 13.934], [5.713, 7.237, 19.772], [9.212, 4.709, 19.974], [5.562, 9.841, 12.964], [7.365, 0.615, 18.111], [0.468, 5.994, 18.045], [0.07, 10.132, 16.573], [7.462, 5.824, 20.255], [7.457, 4.386, 21.785], [7.316, 3.196, 17.427], [0.462, 5.826, 20.26], [7.359, 4.836, 16.223], [4.159, 9.849, 14.464], [2.511, 7.846, 15.55], [9.373, 2.525, 17.705], [2.294, 1.946, 17.399], [6.715, 9.787, 11.325], [8.762, 9.118, 16.942], [2.208, 1.99, 19.775], [2.21, 9.962, 19.974], [5.76, 1.928, 17.676], [0.383, 0.904, 18.128], [0.752, 3.311, 17.696], [0.459, 0.576, 20.26], [5.713, 1.986, 19.775], [5.622, 7.231, 17.703], [2.208, 7.24, 19.777], [3.868, 8.333, 17.718], [3.961, 5.825, 20.256], [3.968, 5.924, 18.206], [3.963, 7.191, 21.73], [-0.015, 4.601, 13.994], [9.21, 9.961, 19.969], [3.962, 4.384, 21.783], [4.005, 0.782, 18.137], [5.712, 9.958, 19.968], [4.201, 9.922, 16.428], [7.161, 10.563, 13.89], [7.45, 6.264, 18.032], [0.461, 1.944, 21.735], [9.354, 4.534, 16.783], [9.346, 7.171, 17.18], [2.211, 3.238, 21.36], [0.442, 9.842, 14.596], [7.46, 9.635, 21.785], [0.458, 9.636, 21.786], [6.144, 8.962, 16.922], [0.4, 2.069, 13.296], [2.184, 7.181, 17.404], [2.21, 8.488, 21.362], [3.962, 9.633, 21.784], [0.462, 4.386, 21.788], [4.116, 3.337, 17.483], [7.462, 1.943, 21.734], [2.19, 10.575, 16.454], [3.96, 1.942, 21.729], [2.211, 4.711, 19.971], [9.211, 1.989, 19.778], [5.712, 8.487, 21.358], [9.21, 8.487, 21.358], [9.384, 1.369, 16.102], [7.942, 6.646, 15.579], [2.173, 8.826, 12.551], [7.417, 9.827, 17.209], [2.381, 0.949, 13.879], [10.308, 7.018, 15.324], [8.432, 1.804, 13.999], [0.387, 4.696, 17.181], [7.773, 4.259, 14.403]]}, "run_times": ["melt and quench of 2 cells with the learned potential PET-MAD, 64 runs (153 atoms): 1,815 to 4,744 s each on 4 vCPUs (AMD EPYC, Intel Xeon).", "r²SCAN relaxation, 127 runs (153 atoms): 96 to 649 s each on 16 vCPUs (AMD EPYC, Intel Xeon).", "HSE06 single point, 4 runs (153 atoms): 370 to 755 s each on 16 vCPUs (AMD EPYC, Intel Xeon)."]}